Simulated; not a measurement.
{"formula": "RbDy2CuSe4", "space_group": "Cmcm", "property": "phonon spectrum", "method": {"name": "harmonic phonons by finite displacements in r²SCAN+rVV10", "program": "Our DFT code for the forces and phonopy 4.13 for the interpolation, with our own scripts for the force constants and sums", "known_error": "In our tests of r²SCAN on insulators without moments, the highest optical frequency at Γ, without any longitudinal shift, was typically 1.3% from the measured one (91 crystals) and the entropy at 298 K 1.2% (62), with nine in ten within about 6 and 4%, but one soft polar mode was 30% too low."}, "notes": ["The force constants are from frozen waves at 6 distinct wavevectors, on a superlattice that is at least 8 Å across.", "The LO–TO splitting is from Born charges and ε∞ found by perturbation theory in our DFT code with r²SCAN.", "The optical frequencies at Γ are without the shift of the longitudinal modes.", "On a superlattice under 10 Å across the displacements may be off by 5% or more, since it has few of the long waves on which they rest.", "The sums over the modes are given whether or not the crystal survives to each temperature, and leave out anharmonicity and thermal expansion.", "The sums also lack the part of the 4f electrons that are held in the core.", "An instability between the calculated wavevectors could be missed, as could a weak one to a uniform strain.", "The Debye temperature is that of a Debye spectrum with the same mean frequency, and can lie far from the usual one, which rests on the sound waves.", "The dispersion's lines are in the reciprocal axes of the conventional cell, and run from Γ up to the wave that doubles the primitive cell. A point with * is interpolated, which is least sure for the lowest branches, and can make a real mode imaginary. At ζ = 0 the longitudinal modes have their shift for that direction. On a superlattice under 10 Å across, a low mode with * can be off by half or more, as one was in our test of HfVGe.", "Wavevectors q are in the reciprocal axes of the conventional cell. After ≡ comes the shortest equivalent one.", "Our tests of these vibrations against measurement had no crystal with a partly filled 4f shell in the core.", "The remaining notes are on the crystal's structure and ground state.", "Dy is calculated as trivalent, with its 4f electrons held in the core, so their moment and levels are left out. Its PAW file is pslibrary's, regenerated with an added f projector that was set by agreement with VASP.", "r²SCAN+rVV10 puts Cu's and Ag's filled d levels too high, so such a compound's gap is typically 0.6 to 1.1 eV too narrow, and can close."], "values": {"has_imaginary_modes": false, "highest_frequency_cm-1": 217, "optical_frequencies_at_gamma_cm-1": [28, 39, 49, 62, 62, 64, 65, 65, 70, 74, 77, 77, 83, 96, 96, 98, 99, 102, 106, 108, 109, 119, 123, 124, 124, 141, 144, 147, 149, 152, 158, 159, 165, 171, 172, 174, 178, 182, 188, 189, 197, 197, 198, 204, 212], "highest_longitudinal_frequency_at_gamma_cm-1": 217, "frequencies_at_zone_boundary_cm-1": {"q = (0, 0, 1/2)": [20, 20, 24, 24, 43, 43, 57, 57, 64, 64, 65, 65, 78, 78, 85, 85, 91, 91, 96, 96, 106, 106, 115, 115, 119, 119, 124, 124, 142, 142, 149, 149, 156, 156, 163, 163, 174, 174, 180, 180, 188, 188, 197, 197, 200, 200, 212, 212], "q = (1, 0, 0) ≡ (0, 1, 0)": [33, 42, 48, 51, 51, 52, 56, 57, 57, 58, 58, 59, 67, 76, 79, 85, 91, 93, 94, 98, 102, 103, 110, 111, 116, 123, 124, 125, 141, 143, 147, 148, 157, 162, 164, 167, 169, 177, 178, 184, 189, 189, 194, 194, 197, 197, 211, 215], "q = (1, 0, 1/2) ≡ (0, 1, 1/2)": [36, 36, 49, 49, 50, 50, 54, 54, 58, 58, 65, 65, 72, 72, 82, 82, 92, 92, 94, 94, 99, 99, 110, 110, 123, 123, 125, 125, 142, 142, 147, 147, 160, 160, 164, 164, 176, 176, 179, 179, 189, 189, 196, 196, 198, 198, 212, 212], "q = (1/2, 1/2, 0)": [60, 61, 63, 64, 64, 68, 69, 69, 74, 75, 77, 77, 78, 81, 92, 94, 99, 101, 102, 102, 103, 106, 109, 113, 119, 132, 143, 146, 147, 148, 153, 154, 159, 163, 164, 164, 167, 168, 177, 178, 184, 185, 190, 192, 197, 197, 197, 198], "q = (1/2, 1/2, 1/2)": [61, 61, 64, 64, 66, 66, 69, 69, 73, 73, 77, 77, 85, 85, 89, 89, 96, 96, 101, 101, 107, 107, 112, 112, 126, 126, 145, 145, 148, 148, 155, 155, 159, 159, 164, 164, 166, 166, 180, 180, 185, 185, 193, 193, 196, 196, 197, 197]}, "dispersion_cm-1": {"(ζ, 0, 0)": {"ζ = 0": [0, 0, 0, 28, 39, 49, 62, 62, 65, 65, 65, 70, 74, 77, 77, 83, 96, 96, 98, 99, 102, 105, 108, 109, 119, 123, 124, 137, 141, 147, 149, 152, 158, 159, 165, 171, 172, 174, 178, 181, 182, 189, 197, 197, 198, 203, 204, 212], "ζ = 1/2*": [60, 63, 64, 64, 66, 67, 69, 69, 73, 74, 76, 78, 78, 79, 91, 91, 97, 98, 102, 103, 107, 107, 109, 114, 125, 127, 143, 145, 149, 149, 150, 155, 157, 162, 164, 165, 165, 171, 177, 178, 185, 185, 191, 192, 196, 196, 198, 199], "ζ = 1": [33, 42, 48, 51, 51, 52, 56, 57, 57, 58, 58, 59, 67, 76, 79, 85, 91, 93, 94, 98, 102, 103, 110, 111, 116, 123, 124, 125, 141, 143, 147, 148, 157, 162, 164, 167, 169, 177, 178, 184, 189, 189, 194, 194, 197, 197, 211, 215]}, "(0, ζ, 0)": {"ζ = 0": [0, 0, 0, 28, 39, 49, 62, 62, 65, 65, 65, 71, 75, 77, 77, 83, 96, 96, 98, 99, 102, 105, 108, 109, 123, 124, 124, 126, 141, 144, 147, 149, 152, 159, 165, 169, 172, 174, 178, 182, 188, 189, 197, 197, 198, 200, 204, 218], "ζ = 1/2*": [21, 30, 38, 40, 44, 51, 51, 58, 60, 62, 64, 65, 70, 79, 79, 89, 92, 94, 95, 98, 101, 104, 109, 113, 115, 124, 124, 126, 141, 143, 147, 149, 154, 161, 164, 168, 171, 173, 178, 187, 188, 189, 195, 196, 197, 198, 208, 216], "ζ = 1": [33, 42, 48, 51, 51, 52, 56, 57, 57, 58, 58, 59, 67, 76, 79, 85, 91, 93, 94, 98, 102, 103, 110, 111, 116, 123, 124, 125, 141, 143, 147, 148, 157, 162, 164, 167, 169, 177, 178, 184, 189, 189, 194, 194, 197, 197, 211, 215]}, "(0, 0, ζ)": {"ζ = 0": [0, 0, 0, 30, 39, 49, 62, 62, 65, 65, 65, 70, 74, 77, 80, 83, 96, 96, 98, 99, 102, 108, 109, 109, 119, 123, 124, 124, 141, 144, 147, 149, 154, 158, 159, 171, 172, 174, 178, 182, 188, 189, 197, 197, 198, 203, 212, 214], "ζ = 1/4*": [11, 12, 22, 28, 34, 53, 60, 60, 63, 65, 65, 65, 74, 81, 82, 83, 93, 96, 96, 96, 106, 106, 111, 113, 119, 122, 124, 124, 142, 143, 148, 149, 155, 157, 160, 167, 174, 174, 178, 182, 188, 189, 197, 198, 198, 202, 212, 213], "ζ = 1/2": [20, 20, 24, 24, 43, 43, 57, 57, 64, 64, 65, 65, 78, 78, 85, 85, 91, 91, 96, 96, 106, 106, 115, 115, 119, 119, 124, 124, 142, 142, 149, 149, 156, 156, 163, 163, 174, 174, 180, 180, 188, 188, 197, 197, 200, 200, 212, 212]}}, "density_of_states": {"bin_width_cm-1": 20, "percent_of_modes": [0, 2, 7, 18, 13, 13, 4, 13, 13, 15, 3]}, "mean_frequency_cm-1": 123, "mean_frequency_by_element_cm-1": {"Rb": 91, "Dy": 100, "Cu": 119, "Se": 143}, "debye_temperature_of_the_mean_frequency_K": 236, "widest_gap_cm-1": 0, "zero_point_energy_meV_per_atom": 22.8, "vibrational_free_energy_meV_per_atom": {"50 K": 22, "100 K": 16, "200 K": -9, "298 K": -46, "600 K": -204, "1000 K": -473}, "vibrational_entropy_J_per_K_mol_atoms": {"50 K": 6.0, "100 K": 16.5, "200 K": 31.4, "298 K": 40.8, "600 K": 58.0, "1000 K": 70.6}, "isochoric_heat_capacity_J_per_K_mol_atoms": {"50 K": 10.8, "100 K": 19.0, "200 K": 23.2, "298 K": 24.1, "600 K": 24.7, "1000 K": 24.9}, "isochoric_specific_heat_at_298_K_J_per_g_K": 0.244, "mean_on_site_force_constant_N_per_m": {"Rb": 46, "Dy": 114, "Cu": 62, "Se": 106}, "rms_displacement_along_one_axis_at_298_K_Å": {"Rb": 0.121, "Dy": 0.092, "Cu": 0.119, "Se": 0.096}, "rms_displacement_along_one_axis_at_0_K_Å": {"Rb": 0.049, "Dy": 0.036, "Cu": 0.052, "Se": 0.043}, "rms_displacement_by_axis_at_298_K_Å": {"Rb": {"a": 0.107, "b": 0.109, "c": 0.144}, "Dy": {"a": 0.086, "b": 0.095, "c": 0.093}, "Cu": {"a": 0.123, "b": 0.119, "c": 0.113}, "Se": {"a": 0.089, "b": 0.098, "c": 0.101}}}, "structure": {"cell": {"a": 4.098, "b": 14.102, "c": 14.247}, "sites": [["Rb", "4c", 0, 0.1102, 0.25], ["Dy", "8f", 0, 0.3657, 0.0635], ["Cu", "4c", 0, 0.837, 0.25], ["Se", "4a", 0, 0, 0], ["Se", "4c", 0, 0.4302, 0.25], ["Se", "8f", 0, 0.2632, 0.6102]], "relaxed_in": "r²SCAN+rVV10", "starting_structure": "a measured one from the Crystallography Open Database"}, "ground_state": {"method": "r²SCAN+rVV10", "program": "our DFT code", "energy_above_hull_meV_per_atom": 0, "magnetic_order_without_4f_moments": "none"}, "notes_on_the_results": {"notes": ["The zone's boundary is listed only where a wave doubles the cell. The softest mode there has 44% of its kinetic energy on Dy and 40% on Se, and moves the atoms mostly along b.", "The spectrum has no gap wider than 6 cm⁻¹."]}, "run_times": {"this_property": ["Our DFT code, r²SCAN+rVV10 single point, 71 runs: from 14 s (16 atoms, 64 k-points) to 76 s (32 atoms, 32 k-points) on 16 vCPUs (AMD EPYC), summing to 52 min.", "Our DFT code, r²SCAN DFPT permittivity and Born charges with their ground state (16 atoms, 80 k-points, 384-point k-mesh for the field's response in a reduced basis): 12 min on 16 vCPUs (AMD EPYC).", "phonopy, phonon spectrum and thermal properties from given force constants (16 atoms): 4 s on 4 vCPUs (AMD EPYC).", "phonopy, phonon density of states from given force constants (16 atoms): 3 s on 4 vCPUs (AMD EPYC).", "phonopy, phonon dispersion from given force constants (16 atoms): 2 s on 4 vCPUs (AMD EPYC).", "Together these used 17 vCPU-hours."]}}